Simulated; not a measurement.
{"formula": "Sc3ZrP3", "space_group": "P2_13", "property": "plasma frequency and Fermi velocity", "method": {"name": "r²SCAN", "program": "The DFT code and BoltzTraP2 26.3.1", "known_error": "In our tests on 28 metals, its plasma frequencies missed the measured ones by 13% in the median and were mostly too high, most of all in the magnets Fe and FeSn, at 1.7 and 2.6 times the measured."}, "notes": ["BoltzTraP2 interpolated the bands from 195 irreducible k-points. The sums over the Fermi surface are at 300 K, without spin–orbit coupling. The plasma frequency is Drude's, unscreened. All electrons are taken to have one mean free path λ, which isn't calculated. Correlations that make electrons heavier are left out."], "values": {"plasma_frequency_eV": 1.67, "rms_fermi_velocity_1e5_m_per_s": 1.67, "resistivity_times_mean_free_path_1e-16_ohm_m2": 32.6}, "structure": {"cell": {"a": 7.929}, "sites": [["Sc", "4a", 0.0653, 0.0653, 0.0653], ["Sc", "4a", 0.5669, 0.5669, 0.5669], ["Sc", "4a", 0.8147, 0.8147, 0.8147], ["Zr", "4a", 0.3194, 0.3194, 0.3194], ["P", "12b", 0.0007, 0.2494, 0.3765]], "relaxed_in": "r²SCAN", "starting_structure": "a calculated one from the Alexandria database"}, "ground_state": {"method": "r²SCAN", "program": "dft", "energy_above_hull_meV_per_atom": 57, "magnetic_order": "none"}, "notes_on_the_results": {"notes": ["On their own k-mesh, these sums have 0.69 states per eV and atom at the Fermi level."]}, "run_times": {"this_property": ["r²SCAN single point with band energies, 7 runs (28 atoms, 5×5×5 k-mesh): from 13 s (bands at 35 k-points) to 1.7 min (bands at 320 k-points) on 16 vCPUs (AMD EPYC), summing to 6.5 min.", "BoltzTraP2, band interpolation and Boltzmann transport, 4 runs (28 atoms, 12 bands): from 3 s (22 irreducible k-points) to 3 s (195 irreducible k-points) on 4 vCPUs (AMD EPYC), summing to 12 s.", "Together these used 1.8 vCPU-hours."]}}